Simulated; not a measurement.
{"fragment": "Al(N(CH3)2)Cl", "formula": "AlC2H6NCl", "face": "Al₃Ti(110)", "about": "Part of a network of reactions for the thermal atomic layer deposition of Al3Ti on itself. The slab was cut from the crystal at rev-vdW-DF2's lattice (a = 3.833, c = 8.610 Å), and is 8.1 Å thick, with its lowest 57% of atoms held and Al outermost. In rev-vdW-DF2 it had the lowest surface energy of 23 endings of 9 low-index faces that aren't polar, each in its smallest cell, at chemical potentials midway between those of the film's equilibria with its two neighbouring solids. In rev-vdW-DF2's tests of this slab with Cl, CO and an adatom, a finer k-mesh than the energies' moved an energy of adsorption by up to 0.03 eV (1.9%), a wider cell (where the site was the same) by 0.007 eV (0.5%), and more held layers by 0.07 eV (4.5%), where the percentages are of those energies' mean size.", "method": "Plane-wave PAW DFT. rev-vdW-DF2 made the structures and vibrations, from starts that learned potentials proposed, and r²SCAN+rVV10, optB88-vdW and RPBE are single points on those structures. optB88-vdW is close kin to rev-vdW-DF2, so their agreement shows little, and RPBE has no dispersion, so it binds large fragments too weakly. A star marks what is adsorbed. Each fragment is alone in its cell on a clean face, where a film that grows is crowded and rough. Energies are electronic, with no zero-point energy unless they say so. The slab is Al66Ti18, with its lowest 48 atoms held, in a cell of 1.40 nm² by 25 Å, with a dipole correction. Its k-mesh is 2×2 shifted for structures and 3×3 shifted for energies, which are extrapolated from a Gaussian smearing of 0.2 eV. Each energy had a search for lower electronic states. rev-vdW-DF2's also tested for a magnet, and the other methods have spin only where it found one. Free molecules and solids were relaxed in rev-vdW-DF2 too, in cells and meshes of their own, and each method has one cutoff for them and the slab. Atoms count as bonded within 1.22 times the sum of their covalent radii plus 0.1 Å, and hollows of different stacking aren't told apart. Wavenumbers are with the slab held still, so by the reduced mass the stretch of a bond to one of its atoms is too low, by up to about half where that atom is much the lighter.", "search": "The learned potential PET-MAD relaxed 112 starts, which were made by docking it at random sites. It then tried 96 changes to the lowest. Another learned potential relaxed 144 more starts. DFT relaxed 3 of the proposed structures.", "known_errors": ["Against 9 binding energies of H, O and small molecules on Ru, Rh and Ir, derived from measurements, the mean absolute error was 0.33 eV (29% of the mean size) in rev-vdW-DF2, 0.49 (43%) in r²SCAN+rVV10, 0.33 (29%) in optB88-vdW and 0.29 (25%) in RPBE. In rev-vdW-DF2, all of them were too strong. RPBE's error is mostly that of NH₃ and two alkanes, which it binds too weakly or not at all. In rev-vdW-DF2, 7 differences between them of over 0.2 eV (0.61 on average) were 25% off, and 100% had the right sign. So rev-vdW-DF2 missed our pass mark (0.2 eV and 25%, with differences under 50% off and 85% right in sign). Trends between faces are barely tested. No measured case had a halogen, a precursor or a large ligand, or was on Mo or a compound.", "In all 26 whole reactions that were checked against tabulated enthalpies (of metal halides, carbonyls and RuO₄), all four methods put the way from the gaseous precursor to the film too far uphill, by a mean 1.6 to 1.9 eV a molecule (47% to 57% of the mean size). Their spread doesn't show this error, and how it's shared among the steps is unknown.", "A random 75 early fragments were searched again, about three times as hard and from another seed. In rev-vdW-DF2 that found a state over 0.1 eV lower (3% of a mean formation energy) in 6 of them, by at most 0.8 eV. The larger ones among them had had about 50 to 65 starts on PET-MAD, where later ones have 112."], "first_starts_that_became_something_else_on_PET-MAD": {"Al(N(CH3)2)* + Cl*": 3}, "formation_energy_eV": {"reaction": "Al(solid) + 2 CH4(g) + NH3(g) + HCl(g) → Al(N(CH3)2)Cl* + 3 H2(g)", "rev-vdW-DF2": -1.36, "r²SCAN+rVV10": -1.26, "optB88-vdW": -1.58, "RPBE": -0.03, "range": "1.55 eV, 147% of their mean size (0.32 eV without RPBE)", "signs": "too near zero to tell"}, "in_rev-vdW-DF2": {"bonded": "Al to 4 Al and 1 Ti; N to 1 Al", "bonds_to_the_slab_Å": {"Al1–Ti(s)": [2.63], "Al1–Al(s)": [2.78, 2.85, 2.98, 3.04], "N6–Al(s)": [2.03]}, "own_bonds_Å": {"Al1–N6": 1.97, "C2–N6": 1.48, "N6–C7": 1.48, "Al1–Cl11": 2.17}, "bader_charge_e": -0.63, "bader_charges_e": {"Al1": 1.09, "C2": 0.29, "N6": -1.51, "C7": 0.28, "Cl11": -0.83}, "work_function_eV": {"clean": 4.3, "with_it": 4.21}, "d_band_centre_of_the_bonded_atoms_when_clean_eV": 1.23, "largest_move_of_a_slab_atom_Å": 0.19, "poses_and_their_eV_above_it_on_the_structures_mesh": [["Al to 4 Al and 1 Ti; N to 1 Al", 0.0], ["Al to 4 Al and 1 Ti; N to 1 Al", 0.6]], "structure_Å": "Al1 0.00 0.00 1.35; C2 0.54 -2.38 2.95; H3 -0.37 -2.77 2.48; H4 1.22 -3.23 3.14; H5 0.27 -1.92 3.91; N6 1.20 -1.39 2.06; C7 2.40 -0.86 2.74; H8 3.13 -1.68 2.94; H9 2.89 -0.11 2.11; H10 2.13 -0.40 3.70; Cl11 -1.00 0.85 3.08; Ti(s) -0.02 0.14 -1.28; Al(s) -1.40 -2.02 -0.08; Al(s) 1.37 2.28 -0.01; Al(s) 1.44 -2.06 0.17; Al(s) -1.40 2.31 -0.03"}, "run_times": ["a search for a fragment's poses with the learned potential PET-MAD (95 atoms): 633 s on 16 vCPUs (AMD EPYC).", "relaxations with a learned potential, and not DFT (95 atoms): 28 s on one shared H100.", "rev-vdW-DF2 relaxation of a slab, 4 runs (84 to 95 atoms): 22 to 295 s each on 16 vCPUs (AMD EPYC, Intel Xeon).", "rev-vdW-DF2 single point on a slab, with a search for lower electronic states, 3 runs (84 to 95 atoms): 16 to 248 s each on 16 vCPUs (AMD EPYC, Intel Xeon).", "r²SCAN+rVV10 single point on a slab, with a search for lower electronic states, 2 runs (84 to 95 atoms): 87 to 113 s each on 16 vCPUs (AMD EPYC).", "optB88-vdW single point on a slab, with a search for lower electronic states, 2 runs (84 to 95 atoms): 23 to 119 s each on 16 vCPUs (AMD EPYC).", "RPBE single point on a slab, with a search for lower electronic states, 2 runs (84 to 95 atoms): 21 to 49 s each on 16 vCPUs (AMD EPYC).", "rev-vdW-DF2 force constants of an adsorbate by finite differences in the DFT code, 2 runs (95 atoms): 515 to 785 s each on 16 vCPUs (AMD EPYC, Intel Xeon)."]}